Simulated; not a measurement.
{"formula": "Ti4VFe3", "space_group": "P4/mmm", "property": "orbital make-up of the electronic states", "method": {"name": "r²SCAN, with Löwdin's projections of the states", "program": "our DFT code", "known_error": "In our tests on 61 crystals, our DFT code and VASP agreed within 0.05 eV on a centre and 1 point on a share nine times in ten, but another choice of orbitals often changes a share by 10 to 60% of itself, and typically moves a centre by 0.1 eV, or by 0.3 for an early metal's d and 0.7 for a metal's p."}, "notes": ["Our DFT code projects the states on free atoms' orbitals, made orthogonal by Löwdin's method, and our own script averages over energy, so counts and shares are approximate.", "A shell's centre is the mean energy of the middle 80% of its filled states, over all its element's atoms, and its marks are the means around their 10% and 90% points. Its count includes its share of the bonds, so a formally empty shell has one too.", "Energies are from the Fermi level, and states are counted down to −12 eV, or −17 for Ti 3d and V 3d. A shell may have gaps between its marks, so its centre is a mean and needn't be a level. Weight in a distant band can pull a mark far out, and the centre too.", "Densities of states are of both spins, and are converged to about 5%, except beside narrow peaks and in dips. Those at the Fermi level are averaged over about 0.1 eV, so beside a steep edge they take in its tail.", "The rest of the states lies in shells that aren't named, such as most elements' outer s, or in no orbital, as between the atoms. Most metals' empty p shells aren't projected on, so their neighbours' counts and shares take in part of that weight.", "The remaining notes are on the crystal's structure and ground state.", "r²SCAN puts the magnetic metals Cr, Fe and Co too low in energy beside many of their compounds, so one that has been made can seem unstable, most of all where that element is among its competing phases.", "r²SCAN can give a metal moments that are too large, or that the real one lacks, and can choose the wrong order."], "values": {"filled_shells": {"Ti 3d": {"electrons_per_atom": 2.9, "centre_eV": -2.18, "lower_mark_eV": -3.7, "upper_mark_eV": -0.8}, "V 3d": {"electrons_per_atom": 3.9, "centre_eV": -1.64, "lower_mark_eV": -3.0, "upper_mark_eV": -0.7}, "Fe 3d": {"electrons_per_atom": 7.0, "centre_eV": -2.0, "lower_mark_eV": -3.3, "upper_mark_eV": -1.1}}, "states_at_the_fermi_level_per_eV_per_atom": 0.53, "mean_states_per_eV_per_atom_in_ranges_from_the_fermi_level": {"−1.5 to 0 eV": 1.05, "−0.3 to 0 eV": 0.39, "0 to 0.3 eV": 0.46, "0 to 1.5 eV": 1.29}, "shares_at_the_fermi_level_percent": {"Ti 3d": 51, "V 3d": 19, "Fe 3d": 15, "the rest": 14}, "states_at_the_fermi_level_per_eV_per_atom_of_its_element": {"Ti 3d": 0.54, "V 3d": 0.82, "Fe 3d": 0.21}}, "structure": {"cell": {"a": 2.974, "c": 12.168}, "sites": [["Ti", "2g", 0, 0, 0.1398], ["Ti", "2g", 0, 0, 0.3799], ["V", "1c", 0.5, 0.5, 0], ["Fe", "1d", 0.5, 0.5, 0.5], ["Fe", "2h", 0.5, 0.5, 0.2592]], "relaxed_in": "r²SCAN", "starting_structure": "a calculated one from the Alexandria database"}, "ground_state": {"method": "r²SCAN", "program": "our DFT code", "energy_above_hull_meV_per_atom": 14, "magnetic_order": "antiferromagnetic"}, "notes_on_the_results": {"notes": ["Within 1.5 eV of the Fermi level the density of states, per eV and atom and averaged over about 0.1 eV, is highest (2.40) at −1.35 eV. It stays above half of that from −2.43 to −0.93 eV, which reaches beyond those 1.5 eV. Within 1.5 eV of the Fermi level it is lowest (0.35) at +0.25 eV."]}, "run_times": {"this_property": ["Our DFT code, r²SCAN single point with density of states (16 atoms, 243 k-points, 1,536-point k-mesh for the density of states, spin-polarised): 80 s on 16 vCPUs (AMD EPYC)."]}}